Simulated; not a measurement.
{"formula": "Tl2BiP2S7", "space_group": "C2/c", "property": "refractive index and optical absorption", "method": {"name": "r²SCAN+rVV10 by independent particles, moved to HSE06's gap, without excitons, local fields, phonons or spin–orbit coupling", "program": "dft", "known_error": "In our tests on 54 crystals with direct gaps over 1.2 eV, it missed the refractive index measured below the gap by 3% on average, while Abbe numbers were about a quarter too high, and absorption near the edge was often only half the measured."}, "notes": ["Local fields, which are strong in a molecule or a molecular ion, would lower the index most along its bonds, and can halve the birefringence. If p, d or f levels of Tl and Bi form a band edge, spin–orbit coupling mixes them, which can brighten a weak or forbidden transition, though not one that parity forbids, and can shrink the spread between polarisations.", "The onsets share the error of HSE06's gap. In our tests on 56 compounds of Tl, Pb or Bi, HSE06 without spin–orbit coupling missed the measured gap by 0.5 eV on average, and was usually too wide.", "Coordinates of k are in the reciprocal axes of the conventional cell.", "The remaining notes are on the crystal's structure and ground state.", "Without spin–orbit coupling, the gap in r²SCAN+rVV10 of a compound of Pb, Bi or Po can be far wider than the real one, as it is in PbTe and Bi₂Te₃.", "With spin–orbit coupling a gap in r²SCAN+rVV10 is usually too narrow, so it needn't be nearer the real one than the gap without."], "caution": "Some of these results are doubtful; see the notes after them.", "values": {"refractive_index_at_long_wavelengths": 2.62, "electronic_permittivity": 6.85, "refractive_index_at_589_nm": 2.83, "refractive_index_at_589_nm_by_polarisation": {"at 50° from c": 2.71, "along b": 2.84, "at 19° from a": 2.95}, "birefringence_at_long_wavelengths": 0.181, "birefringence_at_589_nm": 0.24, "abbe_number": 8.9, "onset_of_direct_absorption_at_1_per_μm_eV": 2.96, "onset_above_band_gap_eV": 0.18, "onset_of_direct_absorption_at_10_per_μm_eV": 3.19, "direct_absorption_at_589_nm_per_μm": 0, "efficiency_of_an_ideal_solar_cell_0.5_μm_thick_by_direct_absorption_percent": 4.8}, "structure": {"cell": {"a": 23.042, "b": 6.69, "c": 18.422, "beta": 121.01}, "sites": [["Tl", "8f", 0.0095, 0.0288, 0.3831], ["Tl", "8f", 0.1799, 0.4966, 0.5258], ["Bi", "8f", 0.1616, 0.4525, 0.7452], ["P", "8f", 0.049, 0.4773, 0.811], ["P", "8f", 0.163, 0.0065, 0.1351], ["S", "8f", 0.0256, 0.48, 0.9006], ["S", "8f", 0.098, 0.2237, 0.8095], ["S", "8f", 0.0986, 0.2301, 0.5842], ["S", "8f", 0.1013, 0.2804, 0.308], ["S", "8f", 0.1051, 0.257, 0.1005], ["S", "8f", 0.218, 0.032, 0.765], ["S", "8f", 0.2288, 0.0124, 0.0911]], "relaxed_in": "r²SCAN+rVV10", "starting_structure": "a measured one from the Crystallography Open Database"}, "ground_state": {"method": "r²SCAN+rVV10", "program": "dft", "energy_above_hull_meV_per_atom": 0, "magnetic_order": "none"}, "notes_on_the_results": {"notes": ["Every transition is moved up by 0.49 eV, which makes the least direct gap 2.89 eV, as in HSE06. The band gap in HSE06 is 2.78 eV, and without phonons nothing is absorbed between the two.", "The transition across r²SCAN+rVV10's least direct gap, at a point near k = (0.41, 0, −0.46), is forbidden or nearly so: its Kane energy 2|p|²/m is under 0.01 eV. The first transition at that point whose mean Kane energy is 1 eV or more lies 0.27 eV higher.", "Some polarisation reaches 1 per μm at 2.95 eV, and at 3.04 eV all of them do, a spread of 0.09 eV. The first polarisation lies at 11° from a and the last nearly perpendicular to the ab plane, 85° apart.", "Up to 10 eV, the mean ε₂, smoothed by 0.1 eV, has a peak of 10 at 4.9 eV.", "Sunlight (AM1.5G) offers 3.3 mA/cm² above the band gap of 2.78 eV, of which a film 500 nm thick on a mirror, with no reflection at its front, absorbs 2.1 by direct transitions. With only the radiative loss of a perfect absorber with that gap, a film's efficiency would be 4.8%.", "Spin–orbit coupling, which is left out, narrows the least direct gap by 0.54 eV, and may move the onsets by as much. The Abbe number would be lower, with the edge so near to blue light. A solar cell's efficiency could be far from this one.", "The remaining notes are on the crystal's structure and ground state.", "The ground state's band edges weren't searched for again with spin–orbit coupling, so its gap with that may be too wide."]}, "run_times": {"this_property": ["HSE06 single point with band energies (48 atoms, 5 k-points, bands at 10 k-points): 97 s on 32 vCPUs (AMD EPYC).", "r²SCAN+rVV10 single point with independent-particle optics, 2 runs (48 atoms, 24 k-points): 45 s (1 k-point for the optics, 83 empty bands) and 14 min (219 empty bands, k·p interpolation between the k-points) on 16 vCPUs (AMD EPYC).", "Together these used 4.9 vCPU-hours."]}}